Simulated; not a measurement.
{"formula": "Y5Co2Ag", "space_group": "I4/mcm", "property": "magnetic moments under pressure", "method": {"name": "r²SCAN, from cells of slightly less and more volume with the shape and atoms relaxed, at 0 K", "program": "dft", "known_error": "In our tests of r²SCAN on three strongly magnetic metals, the net moment's fall with pressure was within 12% of the measured one in two of them, but three times too small in YFe₂, and in 29 crystals whose d ln m/d ln V was 1 or more, another meta-GGA found no magnetic order in half, and typically differed by a factor of two in the rest."}, "notes": ["The remaining notes are on the crystal's structure and ground state.", "r²SCAN puts the magnetic metals Cr, Fe and Co too low in energy beside many of their compounds, so one that has been made can seem unstable, most of all where that element is among its competing phases.", "r²SCAN can give a metal moments that are too large, or that the real one lacks, and can choose the wrong order."], "caution": "Some of these results are doubtful; see the notes after them.", "structure": {"cell": {"a": 7.684, "c": 13.015}, "sites": [["Y", "4c", 0, 0, 0], ["Y", "16l", 0.1585, 0.6585, 0.1355], ["Co", "8h", 0.3644, 0.8644, 0], ["Ag", "4a", 0, 0, 0.25]], "relaxed_in": "r²SCAN", "starting_structure": "a calculated one from the Alexandria database"}, "values": {"log_moment_slope_with_log_volume": 3.58, "hydrostatic_bulk_modulus_GPa": 54.3}, "ground_state": {"method": "r²SCAN", "program": "dft", "energy_above_hull_meV_per_atom": 43, "magnetic_order": "ferrimagnetic"}, "notes_on_the_results": {"notes": ["With 2% less and more volume (steps of 0.02 in ln V), and the shape and atoms relaxed, in the same magnetic order, the pressure changes by +1.13 and −1.04 GPa, which is a bulk modulus of 54.3 GPa. Each 1% of volume changes a by 0.32% and c by 0.35%.", "The integral of the spin density's size, which is 0.57 μB per atom, changes by −7.43% when squeezed and by +6.89% when stretched, so d ln m/d ln V is 3.58. The net moment changes by +0.059 and −0.061 μB per formula unit.", "Its elastic constants didn't settle whether the structure is mechanically stable, and these results are for it with its symmetry kept."]}, "run_times": {"this_property": ["r²SCAN relaxation in a fixed cell, 7 runs (16 atoms, 245 k-points, spin-polarised): from 24 s (1 step) to 1.9 min (3 steps) on 16 vCPUs, summing to 7.0 min."]}}